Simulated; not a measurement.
{"formula": "Mn4P6ON12", "space_group": "I-43m", "property": "dielectric response", "method": {"name": "r²SCAN finite displacements for the vibrations and the Born charges, by forces and Berry phases, and HSE06 perturbation theory for the electronic permittivity, at 0 K, in its magnetic order and averaged over that order's domains", "program": "dft", "known_error": "In our tests of this method on magnetic insulators in which HSE06 gave a value, most of them with a U, the electronic permittivity was typically 5% from the measured one (12 crystals, whose mean errors reached 10%), and the static one typically 7% (15, many measured at room temperature, whose mean errors reached 21%)."}, "notes": ["Perturbation theory here doesn't take r²SCAN with spin, so the electronic permittivity is HSE06's, on the same structure.", "The indices and the reflectance, at normal incidence, hold well below the gap and above the vibrations, and the polarisability is by Clausius and Mossotti's relation.", "Tensors have x along a and y in the plane of a and b, and a Born tensor is that of the atom at its site's listed position, with a row for each direction of the field.", "The listed frequencies are harmonic, at Γ and transverse, with each degenerate set given once. Stability away from Γ wasn't calculated.", "The static permittivity is for a cell that keeps its shape, so it leaves out any part from a piezoelectric strain.", "The remaining notes are on the crystal's structure and ground state.", "r²SCAN can choose the wrong magnetic order, or give one to a crystal that really has none."], "caution": "The crystal's structure or ground state is in some doubt; see the notes after the results.", "structure": {"cell": {"a": 8.143}, "sites": [["Mn", "8c", 0.1473, 0.1473, 0.1473], ["P", "12d", 0.25, 0.5, 0], ["O", "2a", 0, 0, 0], ["N", "24g", 0.1398, 0.1398, 0.4082]], "relaxed_in": "r²SCAN", "starting_structure": "a guess, made by putting other elements into another crystal's structure, and relaxing or resizing it with learned potentials"}, "values": {"static_permittivity": 8.51, "electronic_permittivity": 4.02, "ionic_permittivity": 4.5, "refractive_index": 2.0, "principal_refractive_indices": [2.004, 2.004, 2.004], "birefringence": 0.0, "reflectance_below_the_gap": 0.112, "electronic_polarisability_Å3_per_formula_unit": 32.3, "static_permittivity_tensor": [[8.51, 0, 0], [0, 8.51, 0], [0, 0, 8.51]], "electronic_permittivity_tensor": [[4.02, 0, 0], [0, 4.02, 0], [0, 0, 4.02]], "born_charges_e": [{"site": "Mn", "mean": 2.21, "tensor": [[2.21, 0.15, 0.15], [0.15, 2.21, 0.15], [0.15, 0.15, 2.21]]}, {"site": "P", "mean": 3.82, "tensor": [[4.21, 0, 0], [0, 3.63, 0.35], [0, -0.35, 3.63]]}, {"site": "O", "mean": -2.02}, {"site": "N", "mean": -2.48, "tensor": [[-2.58, 1.02, 0.19], [1.02, -2.58, 0.19], [0.02, 0.02, -2.27]]}], "infrared_active_frequencies_cm-1": [170, 190, 268, 390, 436, 560, 574, 847, 896, 1027], "permittivity_that_each_adds": [0.18, 1.23, 0.1, 0.67, 0.15, 0.44, 0.34, 0.44, 0.18, 0.77], "other_optical_frequencies_cm-1": [131, 166, 251, 258, 290, 363, 400, 426, 503, 651, 714, 725, 758, 978, 1035, 1114, 1132], "highest_polar_longitudinal_frequency_cm-1": 1157}, "ground_state": {"method": "r²SCAN", "program": "dft", "energy_above_hull_meV_per_atom": 0, "magnetic_order": "antiferromagnetic"}, "notes_on_the_results": {"notes": ["Of the 4.50 that the ions add to the mean permittivity, 1.23 comes from the vibration at 190 cm⁻¹ (kinetic energy 49% Mn, 28% N and 21% P), 0.77 from that at 1027 cm⁻¹ (83% N and 17% P) and 0.67 from that at 390 cm⁻¹ (90% O). The lowest vibration that adds 0.1 or more is at 170 cm⁻¹ (91% Mn), and adds 0.18. The polar vibrations' mean frequency, weighted by what each adds and taken over inverse squares, is 297 cm⁻¹.", "The lowest optical vibration's kinetic energy is 80% Mn and 12% N, and the highest one's 84% N and 16% P.", "For comparison, the crystal was relaxed again and calculated wholly in PBEsol, with a U of 3.9 eV on Mn. Its volume there is 1.3% larger. Its gap on the k-mesh is then 3.01 eV. That gives a mean electronic permittivity of 4.41 and a static one of 8.87, with the lowest vibration at 129 cm⁻¹. That relaxation, and any run in PBEsol with phonons or Berry phases, count in this record's times, but not in its values.", "The remaining notes are on the crystal's structure and ground state.", "In its magnetic order, a distortion strains the crystal by up to 0.4% and shifts atoms by up to 0.02 Å, which is averaged out in the structure that is given.", "Without a U, the gap in r²SCAN of a compound with moments on an open d shell can be several times too narrow."]}, "run_times": {"this_property": ["r²SCAN finite-difference Γ-point phonons with their ground state (23 atoms, 32 k-points, spin-polarised): 4.5 min on 16 vCPUs (AMD EPYC).", "r²SCAN single point with Berry-phase polarisation, 2 runs (23 atoms, 4×4×4 k-mesh, spin-polarised): 33 to 34 s each on 4 vCPUs (AMD EPYC).", "r²SCAN single point with Berry-phase polarisation, 20 runs (23 atoms, 4×4×4 k-mesh, spin-polarised): 15 to 29 s each on 16 vCPUs, summing to 7.7 min.", "HSE06 single point (23 atoms, 2×2×2 k-mesh, spin-polarised): 20 s on 16 vCPUs (AMD EPYC).", "HSE06 DFPT permittivity and Born charges with their ground state (23 atoms, 2×2×2 k-mesh, further k-points of its own for the field's response, spin-polarised): 3.6 min on 16 vCPUs (AMD EPYC).", "PBEsol+U single point (23 atoms, 32 k-points, spin-polarised): 17 s on 4 vCPUs (AMD EPYC).", "PBEsol+U single point (23 atoms, 192 k-points, spin-polarised): 21 s on 16 vCPUs (AMD EPYC).", "PBEsol+U relaxation (23 atoms, 32 k-points, spin-polarised, 5 steps): 13 s on 16 vCPUs (AMD EPYC).", "PBEsol+U single point with band energies, 2 runs (23 atoms, 192 k-points, spin-polarised): 25 s (bands at 26 k-points) and 33 s (bands at 52 k-points) on 16 vCPUs (AMD EPYC).", "PBEsol+U DFPT Γ-point phonons, permittivity and Born charges with their ground state (23 atoms, 32 k-points, further k-points of its own for the field's response, spin-polarised): 97 s on 16 vCPUs (AMD EPYC).", "Together these used 5.2 vCPU-hours."]}}